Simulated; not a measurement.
{"formula": "NiSi64", "space_group": "P-43m", "property": "infrared spectrum", "method": {"name": "r²SCAN, from the harmonic vibrations at Γ and the Born charges", "program": "dft", "known_error": "In our tests of r²SCAN on 200 measured infrared and Raman lines of 41 crystals, half of the frequencies were within 1.6% and nine in ten within 7%, soft ones worst, but no intensity was compared with a measurement."}, "notes": ["By symmetry, the optical modes are 11A1 + 14E, seen in Raman spectra alone; 29T2, seen in both Raman and infrared spectra; and 3A2 + 21T1, seen in neither.", "Only a few kinds of bond are examined in naming a mode's motion, so it may also stretch others.", "The lines are at their harmonic, transverse frequencies, and a negative one is imaginary. Stability away from Γ wasn't calculated. Intensities are areas, averaged over directions and for a mole of the formula as it's written. A relative one has the largest as 100, and is null where symmetry forbids the line. Only the main shares of the kinetic energy are given.", "The remaining notes are on the crystal's structure and ground state.", "In an intermetallic compound, boride, carbide or silicide of a transition metal, the gap in r²SCAN can be too wide as well as too narrow."], "values": {"infrared_active_lines": 29, "strongest_line_cm-1": null, "as_calculated_for_the_unstable_structure": {"strongest_line_cm-1": 378, "its_intensity_km_per_mol": 45.1, "total_intensity_km_per_mol": 171, "highest_polar_longitudinal_frequency_cm-1": 515, "lines": [{"frequency_cm-1": -39, "symmetry": "T2", "relative_intensity": 9, "raman_active": true, "kinetic_energy": "Ni 81%, Si 19%", "motion": "stretches Ni–Si"}, {"frequency_cm-1": 107, "symmetry": "E", "relative_intensity": null, "raman_active": true, "kinetic_energy": "Si 100%"}, {"frequency_cm-1": 116, "symmetry": "T1", "relative_intensity": null, "raman_active": false, "kinetic_energy": "Si 100%"}, {"frequency_cm-1": 120, "symmetry": "T2", "relative_intensity": 0, "raman_active": true, "kinetic_energy": "Si 97%"}, {"frequency_cm-1": 129, "symmetry": "T2", "relative_intensity": 3, "raman_active": true, "kinetic_energy": "Si 98%"}, {"frequency_cm-1": 133, "symmetry": "T1", "relative_intensity": null, "raman_active": false, "kinetic_energy": "Si 100%"}, {"frequency_cm-1": 133, "symmetry": "T1", "relative_intensity": null, "raman_active": false, "kinetic_energy": "Si 100%"}, {"frequency_cm-1": 136, "symmetry": "T2", "relative_intensity": 0, "raman_active": true, "kinetic_energy": "Si 99%"}, {"frequency_cm-1": 138, "symmetry": "E", "relative_intensity": null, "raman_active": true, "kinetic_energy": "Si 100%"}, {"frequency_cm-1": 143, "symmetry": "T1", "relative_intensity": null, "raman_active": false, "kinetic_energy": "Si 100%"}, {"frequency_cm-1": 144, "symmetry": "T1", "relative_intensity": null, "raman_active": false, "kinetic_energy": "Si 100%"}, {"frequency_cm-1": 144, "symmetry": "A2", "relative_intensity": null, "raman_active": false, "kinetic_energy": "Si 100%"}, {"frequency_cm-1": 149, "symmetry": "T2", "relative_intensity": 2, "raman_active": true, "kinetic_energy": "Si 99%"}, {"frequency_cm-1": 154, "symmetry": "T1", "relative_intensity": null, "raman_active": false, "kinetic_energy": "Si 100%"}, {"frequency_cm-1": 162, "symmetry": "T2", "relative_intensity": 0, "raman_active": true, "kinetic_energy": "Si 94%"}, {"frequency_cm-1": 200, "symmetry": "T1", "relative_intensity": null, "raman_active": false, "kinetic_energy": "Si 100%"}, {"frequency_cm-1": 202, "symmetry": "T2", "relative_intensity": 2, "raman_active": true, "kinetic_energy": "Si 100%"}, {"frequency_cm-1": 204, "symmetry": "E", "relative_intensity": null, "raman_active": true, "kinetic_energy": "Si 100%"}, {"frequency_cm-1": 205, "symmetry": "T2", "relative_intensity": 5, "raman_active": true, "kinetic_energy": "Si 100%"}, {"frequency_cm-1": 206, "symmetry": "A1", "relative_intensity": null, "raman_active": true, "kinetic_energy": "Si 100%"}, {"frequency_cm-1": 210, "symmetry": "T1", "relative_intensity": null, "raman_active": false, "kinetic_energy": "Si 100%"}, {"frequency_cm-1": 211, "symmetry": "E", "relative_intensity": null, "raman_active": true, "kinetic_energy": "Si 100%"}, {"frequency_cm-1": 212, "symmetry": "A1", "relative_intensity": null, "raman_active": true, "kinetic_energy": "Si 100%"}, {"frequency_cm-1": 213, "symmetry": "T1", "relative_intensity": null, "raman_active": false, "kinetic_energy": "Si 100%"}, {"frequency_cm-1": 216, "symmetry": "T2", "relative_intensity": 0, "raman_active": true, "kinetic_energy": "Si 99%"}, {"frequency_cm-1": 243, "symmetry": "E", "relative_intensity": null, "raman_active": true, "kinetic_energy": "Si 100%"}, {"frequency_cm-1": 244, "symmetry": "T2", "relative_intensity": 17, "raman_active": true, "kinetic_energy": "Si 100%"}, {"frequency_cm-1": 251, "symmetry": "A1", "relative_intensity": null, "raman_active": true, "kinetic_energy": "Si 100%"}, {"frequency_cm-1": 283, "symmetry": "E", "relative_intensity": null, "raman_active": true, "kinetic_energy": "Si 100%"}, {"frequency_cm-1": 285, "symmetry": "T2", "relative_intensity": 72, "raman_active": true, "kinetic_energy": "Si 100%"}, {"frequency_cm-1": 287, "symmetry": "T1", "relative_intensity": null, "raman_active": false, "kinetic_energy": "Si 100%"}, {"frequency_cm-1": 289, "symmetry": "T2", "relative_intensity": 1, "raman_active": true, "kinetic_energy": "Si 100%"}, {"frequency_cm-1": 291, "symmetry": "A1", "relative_intensity": null, "raman_active": true, "kinetic_energy": "Si 100%"}, {"frequency_cm-1": 352, "symmetry": "E", "relative_intensity": null, "raman_active": true, "kinetic_energy": "Si 100%"}, {"frequency_cm-1": 352, "symmetry": "T2", "relative_intensity": 47, "raman_active": true, "kinetic_energy": "Si 100%"}, {"frequency_cm-1": 356, "symmetry": "A2", "relative_intensity": null, "raman_active": false, "kinetic_energy": "Si 100%"}, {"frequency_cm-1": 356, "symmetry": "T1", "relative_intensity": null, "raman_active": false, "kinetic_energy": "Si 100%"}, {"frequency_cm-1": 359, "symmetry": "T2", "relative_intensity": 20, "raman_active": true, "kinetic_energy": "Si 100%"}, {"frequency_cm-1": 378, "symmetry": "T2", "relative_intensity": 100, "raman_active": true, "kinetic_energy": "Si 100%"}, {"frequency_cm-1": 382, "symmetry": "A1", "relative_intensity": null, "raman_active": true, "kinetic_energy": "Si 100%"}, {"frequency_cm-1": 409, "symmetry": "T2", "relative_intensity": 17, "raman_active": true, "kinetic_energy": "Si 100%", "motion": "stretches Si–Si"}, {"frequency_cm-1": 410, "symmetry": "E", "relative_intensity": null, "raman_active": true, "kinetic_energy": "Si 100%"}, {"frequency_cm-1": 413, "symmetry": "A1", "relative_intensity": null, "raman_active": true, "kinetic_energy": "Si 100%", "motion": "stretches Si–Si"}, {"frequency_cm-1": 413, "symmetry": "T2", "relative_intensity": 38, "raman_active": true, "kinetic_energy": "Si 100%"}, {"frequency_cm-1": 418, "symmetry": "T2", "relative_intensity": 0, "raman_active": true, "kinetic_energy": "Si 100%", "motion": "stretches Si–Si"}, {"frequency_cm-1": 421, "symmetry": "A1", "relative_intensity": null, "raman_active": true, "kinetic_energy": "Si 100%"}, {"frequency_cm-1": 422, "symmetry": "E", "relative_intensity": null, "raman_active": true, "kinetic_energy": "Si 100%", "motion": "stretches Si–Si"}, {"frequency_cm-1": 423, "symmetry": "T1", "relative_intensity": null, "raman_active": false, "kinetic_energy": "Si 100%", "motion": "stretches Si–Si"}, {"frequency_cm-1": 424, "symmetry": "A1", "relative_intensity": null, "raman_active": true, "kinetic_energy": "Si 100%", "motion": "stretches Si–Si"}, {"frequency_cm-1": 425, "symmetry": "T2", "relative_intensity": 0, "raman_active": true, "kinetic_energy": "Si 100%", "motion": "stretches Si–Si"}, {"frequency_cm-1": 438, "symmetry": "T1", "relative_intensity": null, "raman_active": false, "kinetic_energy": "Si 100%", "motion": "stretches Si–Si"}, {"frequency_cm-1": 459, "symmetry": "T2", "relative_intensity": 6, "raman_active": true, "kinetic_energy": "Si 100%", "motion": "stretches Si–Si"}, {"frequency_cm-1": 462, "symmetry": "T1", "relative_intensity": null, "raman_active": false, "kinetic_energy": "Si 100%", "motion": "stretches Si–Si"}, {"frequency_cm-1": 464, "symmetry": "E", "relative_intensity": null, "raman_active": true, "kinetic_energy": "Si 100%", "motion": "stretches Si–Si"}, {"frequency_cm-1": 464, "symmetry": "T2", "relative_intensity": 1, "raman_active": true, "kinetic_energy": "Si 100%", "motion": "stretches Si–Si"}, {"frequency_cm-1": 467, "symmetry": "T1", "relative_intensity": null, "raman_active": false, "kinetic_energy": "Si 100%", "motion": "stretches Si–Si"}, {"frequency_cm-1": 471, "symmetry": "E", "relative_intensity": null, "raman_active": true, "kinetic_energy": "Si 100%", "motion": "stretches Si–Si"}, {"frequency_cm-1": 471, "symmetry": "T1", "relative_intensity": null, "raman_active": false, "kinetic_energy": "Si 100%", "motion": "stretches Si–Si"}, {"frequency_cm-1": 472, "symmetry": "T2", "relative_intensity": 0, "raman_active": true, "kinetic_energy": "Si 100%", "motion": "stretches Si–Si"}, {"frequency_cm-1": 473, "symmetry": "A1", "relative_intensity": null, "raman_active": true, "kinetic_energy": "Si 100%", "motion": "stretches Si–Si"}, {"frequency_cm-1": 475, "symmetry": "A2", "relative_intensity": null, "raman_active": false, "kinetic_energy": "Si 100%", "motion": "stretches Si–Si"}, {"frequency_cm-1": 475, "symmetry": "T1", "relative_intensity": null, "raman_active": false, "kinetic_energy": "Si 100%", "motion": "stretches Si–Si"}, {"frequency_cm-1": 476, "symmetry": "T1", "relative_intensity": null, "raman_active": false, "kinetic_energy": "Si 100%", "motion": "stretches Si–Si"}, {"frequency_cm-1": 477, "symmetry": "T2", "relative_intensity": 1, "raman_active": true, "kinetic_energy": "Si 100%", "motion": "stretches Si–Si"}, {"frequency_cm-1": 478, "symmetry": "T1", "relative_intensity": null, "raman_active": false, "kinetic_energy": "Si 100%", "motion": "stretches Si–Si"}, {"frequency_cm-1": 480, "symmetry": "T2", "relative_intensity": 6, "raman_active": true, "kinetic_energy": "Si 100%", "motion": "stretches Si–Si"}, {"frequency_cm-1": 487, "symmetry": "T1", "relative_intensity": null, "raman_active": false, "kinetic_energy": "Si 100%", "motion": "stretches Si–Si"}, {"frequency_cm-1": 487, "symmetry": "E", "relative_intensity": null, "raman_active": true, "kinetic_energy": "Si 100%", "motion": "stretches Si–Si"}, {"frequency_cm-1": 488, "symmetry": "T2", "relative_intensity": 12, "raman_active": true, "kinetic_energy": "Si 100%", "motion": "stretches Si–Si"}, {"frequency_cm-1": 490, "symmetry": "T2", "relative_intensity": 8, "raman_active": true, "kinetic_energy": "Si 100%", "motion": "stretches Si–Si"}, {"frequency_cm-1": 491, "symmetry": "T1", "relative_intensity": null, "raman_active": false, "kinetic_energy": "Si 100%", "motion": "stretches Si–Si"}, {"frequency_cm-1": 492, "symmetry": "E", "relative_intensity": null, "raman_active": true, "kinetic_energy": "Si 100%", "motion": "stretches Si–Si"}, {"frequency_cm-1": 493, "symmetry": "T2", "relative_intensity": 0, "raman_active": true, "kinetic_energy": "Si 100%", "motion": "stretches Si–Si"}, {"frequency_cm-1": 494, "symmetry": "A1", "relative_intensity": null, "raman_active": true, "kinetic_energy": "Si 100%", "motion": "stretches Si–Si"}, {"frequency_cm-1": 495, "symmetry": "T2", "relative_intensity": 9, "raman_active": true, "kinetic_energy": "Si 100%", "motion": "stretches Si–Si"}, {"frequency_cm-1": 496, "symmetry": "E", "relative_intensity": null, "raman_active": true, "kinetic_energy": "Si 100%", "motion": "stretches Si–Si"}, {"frequency_cm-1": 500, "symmetry": "A1", "relative_intensity": null, "raman_active": true, "kinetic_energy": "Si 100%", "motion": "stretches Si–Si"}, {"frequency_cm-1": 515, "symmetry": "T2", "relative_intensity": 1, "raman_active": true, "kinetic_energy": "Si 100%", "motion": "stretches Si–Si"}]}}, "structure": {"cell": {"a": 10.888}, "sites": [["Ni", "1a", 0, 0, 0], ["Si", "4e", 0.1268, 0.1268, 0.1268], ["Si", "4e", 0.2513, 0.2513, 0.2513], ["Si", "4e", 0.625, 0.625, 0.625], ["Si", "4e", 0.7499, 0.7499, 0.7499], ["Si", "6f", 0.2493, 0, 0], ["Si", "6g", 0.2501, 0.5, 0.5], ["Si", "12h", 0.2496, 0.5, 0], ["Si", "12i", 0.125, 0.125, 0.6256], ["Si", "12i", 0.3753, 0.3753, 0.1247]], "relaxed_in": "r²SCAN", "starting_structure": "a calculated one from the Open Quantum Materials Database"}, "ground_state": {"method": "r²SCAN", "program": "dft", "energy_above_hull_meV_per_atom": 30, "magnetic_order": "none"}, "notes_on_the_results": {"notes": ["No line or strength counts as a value, since the structure is unstable.", "The Born charges, as means over directions and each element's atoms, are −0.27 for Ni and 0.00 for Si. A line's dipole needn't follow from the mean Born charges, since their principal values run from −0.46 to 0.57 for Si.", "An imaginary frequency means that in r²SCAN the crystal would distort along that vibration. Moving the atoms along the vibration at 39i cm⁻¹ would lower the space group to R3m or Cmm2, or further, depending on how its components are combined."]}, "run_times": {"this_property": ["r²SCAN DFPT Γ-point phonons, permittivity and Born charges with their ground state (65 atoms, 32 k-points, further k-points of its own for the field's response): 4.1 min on 16 vCPUs (AMD EPYC).", "r²SCAN DFPT Γ-point phonons with their ground state (65 atoms, 128 k-points): 18 min on 16 vCPUs (Intel Xeon).", "Together these used 5.8 vCPU-hours."]}}